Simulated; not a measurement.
{"material": "amorphous SiO₂/largely crystalline HfO₂ with an oxide layer of 75% Ho and 25% U", "family": "dipole layers between amorphous silica and largely crystalline hafnia", "design": {"dopant": "U", "codopant": "Ho", "share": 75}, "added_cations_1e14_per_cm2": {"Ho": 5.44, "U": 1.81}, "method": "Learned potentials made this structure. NEP89 quenched the two films, and PET-MAD relaxed them, and then, with every mass set to 25 u, melted the middle of the stack at 5000 K, held it at 3200 K for 4.5 ps, cooled it to 1400 K in 9 ps and then to 100 K, and relaxed it. r²SCAN in our DFT code at 500 eV (PAW, Γ point, dipole correction) then relaxed it for up to 12 steps, towards 0.12 eV/Å. Atoms tagged 0 stayed where the potentials put them, and those tagged 2 moved as one body. The undoped stacks' and crystalline oxides' values were calculated beforehand in our DFT code, with the same PAW files. A threshold shift is the vacuum step of a blank, which is the same stack with a layer of HfO₂, less this stack's. The learned potential is poor for open 4f shells, so it melted Y in place of Ho, and only the DFT relaxation tells the two apart. There Ho is trivalent, with its 4f electrons held in the core, so their levels are left out of the gap.", "check_against_measurements": "This method missed its check: for six elements, differences between mean shifts were 0.32 V off, where 0.25 was allowed and predicting no change gives 0.44. That supports a large change's direction, and not its size. The other quantities are unchecked. No measured shift was compared for Ho. No measured shift was compared for U.", "limits": "There is no silicon channel, gate metal or fixed charge, and the layer was put at the interface by hand. The potentials have no explicit long-range electrostatics. PET-MAD's energies favour large dipoles more than r²SCAN's do, so it probably exaggerates differences between layers. The slab's free faces can set its gap. The melt's height is fixed by an assumed volume for each oxide, which the added thickness mostly repeats.", "note": "This is one small glass. Its step scatters from glass to glass by 0.6 to 1.2 V, depending on the layer, so only the mean of many is a prediction. A state's shares are as our DFT code divides it among the atoms, and another division would give other shares.", "caution": "Some of these results are doubtful; see the notes after them.", "zero_of_the_shifts": "The blank only adds HfO₂ to HfO₂, which should shift nothing, yet its vacuum step lies 0.26 ± 0.05 V from that of the stack with no layer, for an unknown cause. So the zero of these shifts is unsure by about that much, and those from the blank were mostly more negative than the measured ones. This layer's mean shift is negative from the blank and positive from the stack with no layer, so the calculation doesn't show which way it moves a threshold.", "threshold_shift_of_all_cells_V": {"mean": -0.225, "standard_error": 0.073, "cells": 126, "mean_from_the_stack_with_no_layer": 0.042}, "r2SCAN": {"vacuum_step_hafnia_less_silica_eV": -0.493, "slab_gap_eV": 1.715, "highest_filled_state_shares": {"O": 0.96, "Si": 0.0, "Hf": 0.04, "Ho": 0.0, "U": 0.0}, "lowest_empty_state_shares": {"O": 0.08, "Si": 0.0, "Hf": 0.0, "Ho": 0.0, "U": 0.91}, "threshold_shift_V": -1.13, "largest_force_left_eV_per_angstrom": 0.082, "dopants": {"Ho": {"effective_coordination_number": 5.69, "oxygen_bond_angstrom": 2.289, "share_of_its_oxygens_on_Si": 0.34, "share_of_its_oxygens_on_Hf": 0.48}, "U": {"effective_coordination_number": 3.98, "oxygen_bond_angstrom": 1.971, "share_of_its_oxygens_on_Si": 0.2, "share_of_its_oxygens_on_Hf": 0.2}}, "Si_O_Si_bridges": 43, "oxygens_on_one_Si": 10, "O_O_bonds": 0}, "structure_from_the_learned_potentials": {"cell_angstrom": [10.5, 10.5, 29.0], "elements": "O Si O Si O O O Si Si Si Si O O O O O O O Si O O O O O O O O Si Si O O O Si Si Si Si O O O O O Si O Si Si O O Si O O O Si Si Si O O Si O O O O O O O O O O Si Si O O Si O O O O Hf O Hf O Hf O O O O O O O Hf O O O O Hf O Hf Hf Hf Hf Hf O O O O O O O O Hf Hf O O O O O O O O Hf Hf O O Hf O Hf O O Hf O Hf O Hf O O Hf O Hf O Hf Hf O Hf O O O Ho O O O U Ho Ho Ho O O O O O O O U O O O O Ho Ho", "tags": "11100011011101111000110011011101001011001111000111100000000100000100000112211211111112122112122122112222121111211122211212222222211211212212112211111111111111111111111", "positions_angstrom": [[2.034, 6.92, 10.977], [4.611, 4.757, 12.3], [6.182, 2.605, 9.414], [8.991, 2.382, 6.179], [5.299, 9.043, 7.078], [9.316, 6.219, 5.093], [1.454, 4.844, 14.607], [7.752, 0.64, 11.346], [4.609, 7.704, 7.661], [1.854, 5.331, 11.041], [5.225, 2.136, 10.658], [1.951, 10.423, 10.269], [9.418, 9.768, 7.44], [9.819, 3.374, 14.996], [6.906, 5.689, 9.472], [5.36, 3.319, 11.832], [4.38, 5.082, 9.328], [3.86, 3.095, 7.966], [1.38, 1.75, 6.538], [6.755, 5.609, 5.085], [3.011, 4.72, 12.047], [4.876, 7.587, 9.281], [10.026, 8.776, 5.092], [5.055, 3.831, 5.826], [8.358, 4.573, 12.316], [8.372, 1.244, 9.964], [8.08, 2.36, 7.533], [5.433, 6.148, 9.882], [2.43, 9.499, 15.537], [9.171, 7.066, 11.728], [10.437, 7.407, 7.29], [6.087, 0.839, 11.261], [5.292, 5.45, 5.759], [2.692, 6.386, 6.11], [2.712, 0.932, 9.312], [8.342, 5.941, 8.718], [5.286, 6.017, 11.498], [9.399, 5.362, 9.782], [0.071, 2.704, 6.451], [8.96, 0.892, 5.474], [1.96, 4.478, 9.632], [0.059, 9.812, 13.919], [3.267, 8.197, 16.009], [9.405, 8.596, 11.281], [9.948, 10.167, 5.942], [8.339, 5.241, 7.278], [8.464, 3.611, 5.26], [7.354, 1.661, 8.77], [8.06, 9.519, 11.399], [10.497, 9.286, 12.323], [3.662, 1.943, 10.293], [4.161, 2.634, 6.444], [5.199, 0.071, 7.593], [8.218, 5.172, 5.659], [0.951, 0.298, 5.94], [2.693, 2.35, 5.772], [10.4, 7.28, 5.66], [2.547, 5.174, 7.203], [3.906, 0.121, 8.571], [10.116, 8.69, 9.807], [8.208, 7.57, 8.559], [5.4, 6.366, 7.126], [3.919, 6.022, 5.076], [6.625, 0.3, 8.3], [1.715, 1.569, 8.101], [0.401, 0.886, 14.028], [4.995, 1.237, 6.467], [9.597, 8.398, 8.29], [3.162, 4.442, 8.531], [3.12, 7.67, 7.004], [1.366, 6.71, 5.258], [9.384, 5.437, 11.447], [6.474, 8.255, 17.866], [1.944, 9.784, 23.92], [1.945, 6.286, 23.924], [9.494, 8.451, 17.72], [1.468, 2.752, 18.489], [1.942, 2.784, 23.921], [7.292, 2.26, 17.431], [2.732, 1.294, 19.287], [4.694, 0.927, 19.58], [5.321, 2.772, 20.255], [6.338, 9.084, 15.029], [5.831, 6.357, 20.32], [5.74, 9.819, 20.268], [4.349, 4.537, 21.911], [5.699, 1.225, 14.16], [9.598, 4.542, 21.91], [3.094, 8.035, 23.496], [8.423, 9.534, 19.914], [0.454, 9.881, 20.254], [9.602, 8.034, 21.911], [1.591, 6.239, 16.689], [3.091, 1.035, 23.493], [6.87, 1.037, 22.107], [1.808, 6.022, 18.615], [0.508, 9.784, 22.391], [5.759, 6.286, 22.395], [6.928, 8.104, 19.846], [9.996, 8.05, 19.638], [9.595, 1.041, 21.908], [1.624, 4.537, 22.106], [9.635, 9.788, 23.859], [9.633, 2.789, 23.861], [0.383, 6.193, 20.179], [9.637, 6.286, 23.866], [8.086, 2.284, 19.282], [3.79, 9.652, 18.395], [4.507, 7.9, 17.586], [4.733, 4.704, 19.709], [6.874, 4.538, 22.105], [0.253, 1.068, 18.303], [2.827, 4.197, 19.139], [4.877, 4.858, 13.877], [4.345, 1.036, 21.911], [7.196, 6.286, 23.924], [4.386, 9.787, 23.868], [1.448, 8.053, 18.814], [6.727, 5.244, 16.52], [8.34, 1.037, 23.492], [3.789, 6.52, 18.783], [4.386, 6.284, 23.864], [8.345, 8.035, 23.495], [1.629, 8.036, 22.105], [3.091, 4.534, 23.495], [7.192, 2.788, 23.922], [6.876, 8.035, 22.107], [5.755, 2.787, 22.394], [7.195, 9.785, 23.921], [9.443, 0.905, 19.826], [0.349, 4.48, 18.136], [5.757, 9.785, 22.396], [0.159, 2.74, 20.234], [8.395, 6.734, 19.603], [0.506, 2.787, 22.392], [7.947, 0.468, 16.895], [8.343, 4.537, 23.494], [1.62, 1.036, 22.104], [1.767, 10.033, 18.571], [0.508, 6.287, 22.395], [6.54, 3.364, 15.663], [8.165, 8.984, 16.408], [4.351, 8.042, 21.914], [4.382, 2.786, 23.863], [9.36, 9.25, 14.8], [4.296, 2.091, 15.704], [4.025, 8.038, 13.425], [2.865, 2.495, 13.96], [3.59, 0.078, 15.222], [1.098, 2.875, 14.441], [2.336, 8.907, 11.732], [7.202, 3.083, 13.445], [3.306, 6.268, 14.851], [1.42, 10.025, 16.625], [5.939, 4.454, 18.184], [1.544, 9.064, 14.198], [5.011, 6.323, 16.283], [8.373, 4.181, 17.361], [5.38, 1.605, 17.733], [3.887, 10.382, 12.41], [5.137, 9.793, 13.691], [8.166, 6.565, 16.0], [8.237, 1.418, 12.64], [2.16, 2.638, 16.549], [0.428, 4.956, 11.779], [10.091, 5.358, 16.177], [9.153, 4.512, 19.627]]}, "structure_after_r2SCAN": {"cell_angstrom": [10.5, 10.5, 29.0], "elements": "O Si O Si O O O Si Si Si Si O O O O O O O Si O O O O O O O O Si Si O O O Si Si Si Si O O O O O Si O Si Si O O Si O O O Si Si Si O O Si O O O O O O O O O O Si Si O O Si O O O O Hf O Hf O Hf O O O O O O O Hf O O O O Hf O Hf Hf Hf Hf Hf O O O O O O O O Hf Hf O O O O O O O O Hf Hf O O Hf O Hf O O Hf O Hf O Hf O O Hf O Hf O Hf Hf O Hf O O O Ho O O O U Ho Ho Ho O O O O O O O U O O O O Ho Ho", "tags": "11100011011101111000110011011101001011001111000111100000000100000100000112211211111112122112122122112222121111211122211212222222211211212212112211111111111111111111111", "positions_angstrom": [[2.012, 6.961, 10.969], [4.598, 4.756, 12.297], [6.201, 2.614, 9.406], [8.991, 2.382, 6.179], [5.299, 9.043, 7.078], [9.316, 6.219, 5.093], [1.518, 5.176, 14.367], [7.801, 0.616, 11.299], [4.609, 7.704, 7.661], [1.861, 5.371, 10.998], [5.244, 2.164, 10.654], [1.956, 10.459, 10.257], [9.418, 9.768, 7.44], [9.918, 3.687, 14.787], [6.915, 5.679, 9.478], [5.395, 3.354, 11.81], [4.383, 5.082, 9.324], [3.86, 3.095, 7.966], [1.38, 1.75, 6.538], [6.755, 5.609, 5.085], [3.031, 4.723, 11.933], [4.884, 7.58, 9.28], [10.026, 8.776, 5.092], [5.055, 3.831, 5.826], [8.371, 4.626, 12.212], [8.403, 1.242, 9.927], [8.08, 2.36, 7.533], [5.44, 6.141, 9.888], [2.537, 9.878, 15.303], [9.264, 7.103, 11.74], [10.437, 7.407, 7.29], [6.129, 0.854, 11.24], [5.292, 5.45, 5.759], [2.692, 6.386, 6.11], [2.724, 0.956, 9.306], [8.342, 5.941, 8.718], [5.304, 6.009, 11.506], [9.447, 5.413, 9.749], [0.071, 2.704, 6.451], [8.96, 0.892, 5.474], [1.94, 4.505, 9.598], [0.131, 10.139, 13.702], [3.374, 8.579, 15.768], [9.451, 8.627, 11.248], [9.948, 10.167, 5.942], [8.339, 5.241, 7.278], [8.464, 3.611, 5.26], [7.359, 1.659, 8.762], [8.065, 9.492, 11.33], [10.543, 9.411, 12.193], [3.687, 1.977, 10.268], [4.161, 2.634, 6.444], [5.199, 0.071, 7.593], [8.218, 5.172, 5.659], [0.951, 0.298, 5.94], [2.693, 2.35, 5.772], [10.4, 7.28, 5.66], [2.547, 5.174, 7.203], [3.906, 0.121, 8.571], [10.153, 8.684, 9.776], [8.208, 7.57, 8.559], [5.4, 6.366, 7.126], [3.919, 6.022, 5.076], [6.625, 0.3, 8.3], [1.715, 1.569, 8.101], [0.46, 1.208, 13.685], [4.995, 1.237, 6.467], [9.597, 8.398, 8.29], [3.162, 4.442, 8.531], [3.12, 7.67, 7.004], [1.366, 6.71, 5.258], [9.433, 5.486, 11.404], [6.624, 8.666, 17.575], [2.089, 10.212, 23.593], [2.09, 6.715, 23.598], [9.612, 8.821, 17.428], [1.592, 3.176, 18.199], [2.088, 3.212, 23.594], [7.385, 2.693, 17.199], [2.861, 1.725, 18.978], [4.813, 1.344, 19.277], [5.463, 3.19, 19.925], [6.388, 9.413, 14.81], [5.976, 6.77, 19.978], [5.894, 10.245, 19.94], [4.494, 4.965, 21.584], [5.766, 1.526, 13.958], [9.744, 4.97, 21.583], [3.24, 8.463, 23.169], [8.578, 9.961, 19.598], [0.598, 10.308, 19.938], [9.748, 8.462, 21.584], [1.725, 6.628, 16.377], [3.237, 1.463, 23.166], [7.015, 1.465, 21.781], [1.941, 6.441, 18.312], [0.654, 10.213, 22.064], [5.905, 6.714, 22.068], [7.086, 8.52, 19.556], [10.145, 8.463, 19.338], [9.741, 1.469, 21.581], [1.769, 4.965, 21.779], [9.781, 10.217, 23.532], [9.779, 3.217, 23.534], [0.53, 6.597, 19.867], [9.782, 6.714, 23.54], [8.244, 2.748, 19.017], [3.916, 10.058, 18.108], [4.656, 8.319, 17.303], [4.871, 5.119, 19.382], [7.019, 4.966, 21.778], [0.384, 1.493, 17.999], [2.96, 4.618, 18.818], [4.752, 4.877, 13.891], [4.491, 1.464, 21.584], [7.342, 6.714, 23.597], [4.532, 10.215, 23.542], [1.585, 8.466, 18.5], [6.855, 5.617, 16.172], [8.486, 1.465, 23.166], [3.916, 6.94, 18.478], [4.532, 6.712, 23.537], [8.491, 8.464, 23.168], [1.774, 8.464, 21.778], [3.237, 4.962, 23.168], [7.338, 3.216, 23.595], [7.022, 8.463, 21.78], [5.901, 3.216, 22.068], [7.34, 10.213, 23.594], [9.57, 1.328, 19.512], [0.47, 4.903, 17.829], [5.902, 10.213, 22.069], [0.316, 3.182, 19.911], [8.55, 7.144, 19.328], [0.652, 3.215, 22.065], [8.046, 0.884, 16.677], [8.489, 4.965, 23.167], [1.766, 1.464, 21.777], [1.9, 10.458, 18.285], [0.654, 6.715, 22.068], [6.728, 3.678, 15.39], [8.246, 9.391, 16.19], [4.496, 8.47, 21.587], [4.528, 3.214, 23.536], [9.437, 9.619, 14.597], [4.409, 2.532, 15.402], [4.054, 8.254, 13.212], [2.895, 2.699, 13.681], [3.712, 0.444, 14.998], [1.177, 3.196, 14.175], [2.364, 8.966, 11.71], [7.358, 3.086, 13.338], [3.361, 6.591, 14.716], [1.51, 10.431, 16.353], [6.033, 4.809, 17.824], [1.635, 9.414, 13.986], [5.145, 6.725, 15.996], [8.492, 4.629, 17.089], [5.471, 2.012, 17.418], [3.875, 10.597, 12.282], [5.181, 10.068, 13.486], [8.29, 6.932, 15.685], [8.32, 1.354, 12.594], [2.261, 3.038, 16.218], [0.452, 4.944, 11.75], [10.193, 5.714, 15.898], [9.319, 4.944, 19.336]]}, "notes_on_the_results": {"known_limit": "Where our DFT code holds a lanthanide's 4f shell in the core, it uses pslibrary's PAW files with an added f projector. That projector was set by agreement with VASP, so a repeat in VASP isn't wholly independent. "}, "run_times": ["melt and quench of 2 cells with the learned potential PET-MAD, 64 runs (167 atoms): 2,405 to 5,706 s each on 4 vCPUs (AMD EPYC, Intel Xeon).", "r²SCAN relaxation in our DFT code, 128 runs (167 atoms): 357 to 2,439 s each on 16 vCPUs (AMD EPYC, Intel Xeon).", "HSE06 single point in our DFT code, 4 runs (167 atoms): 671 to 1,507 s each on 16 vCPUs (AMD EPYC, Intel Xeon)."]}